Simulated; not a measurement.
{"formula": "BiSb2Te4", "space_group": "R-3m", "property": "surface energy and work function", "of": {"face": "(1 0 -1 1)", "termination": "Sb, with Te at 0.55 Å beneath it as cut"}, "method": {"name": "r²SCAN+rVV10 on a slab", "program": "dft", "known_error": "In our r²SCAN tests, work functions were 0.2 eV too low on average and up to 0.7 (37 faces of 16 crystals), and five elements' mean surface energies within 21% of measurement; compounds' are untested."}, "notes": ["The surface stress is rough: in our test on one face of a metal, it went from 0.8 to 1.9 N/m with the mesh and the thickness.", "Layers, chains or molecules can stay where the learned potential left them, with forces under the limit, so the outer atoms' moves are unsure.", "The cut breaks 10.2 Sb–Te (3.02 to 3.24 Å) and 3.4 Bi–Te (3.16 Å) bonds per nm², for the two new faces together.", "The slab is bare and stoichiometric. A learned potential (PET-OMat) chose its cut and starting positions, from which r²SCAN+rVV10 relaxed it. A reconstruction may have been missed, and no other thickness was tried.", "The values leave out spin–orbit coupling."], "structure": {"cell": {"a": 4.507, "c": 39.151}, "sites": [["Bi", "3a", 0, 0, 0], ["Sb", "6c", 0, 0, 0.4283], ["Te", "6c", 0, 0, 0.134], ["Te", "6c", 0, 0, 0.2875]], "relaxed_in": "r²SCAN+rVV10", "starting_structure": "a calculated one from the Alexandria database", "slab": {"atoms": 28, "thickness_A": 15.5, "surface_cell": {"a": 4.51, "b": 13.31, "gamma": 99.7}}}, "values": {"surface_energy_J_per_m2": 0.33, "work_function_eV": 4.29, "tensile_surface_stress_averaged_over_directions_N_per_m": 0.6, "outer_atoms_move_out_from_slab_middle_A": {"Sb": -0.35}}, "ground_state": {"method": "r²SCAN+rVV10", "program": "dft", "energy_above_hull_meV_per_atom": 78, "magnetic_order": "none"}, "notes_on_the_results": {"notes": ["Another cut of this face gives 0.37 J/m²."]}, "run_times": {"this_property": ["The learned potential PET-OMat, first guess at the structure, which DFT may not use (7 atoms): 15 s on 4 vCPUs (AMD EPYC).", "The learned potential PET-OMat, screening and relaxations of candidate slabs, 3 runs (at most 112 atoms): from 41 s (1 face) to 2.3 min (15 faces) on 16 vCPUs, summing to 4.1 min.", "r²SCAN+rVV10 relaxation in a fixed cell (7 atoms, 64 k-points, cell with vacuum, 5 steps): 10 s on 4 vCPUs (AMD EPYC 9R45).", "r²SCAN+rVV10 relaxation in a fixed cell, 3 runs (28 atoms, 24 k-points, cell with vacuum): from 50 s (7 steps) to 89 s (8 steps) on 16 vCPUs, summing to 3.6 min.", "r²SCAN+rVV10 single point, 4 runs: from 14 s (7 atoms, 144 k-points, cell with vacuum) to 3.8 min (28 atoms, 60 k-points, cell with vacuum) on 4 vCPUs, summing to 6.6 min.", "r²SCAN+rVV10 single point, 3 runs: from 32 s (7 atoms, 1,020 k-points) to 65 s (28 atoms, 60 k-points, cell with vacuum) on 16 vCPUs (AMD EPYC), summing to 2.6 min.", "Together these used 3.2 vCPU-hours.", "These runs were for 4 cuts of its faces together."]}}